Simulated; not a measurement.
{"formula": "CaMgSn", "space_group": "P2_1/m", "property": "orbital make-up of the electronic states", "method": {"name": "r²SCAN, with Löwdin's projections of the states", "program": "our DFT code", "known_error": "In our tests on 61 crystals, our DFT code and VASP agreed within 0.05 eV on a centre and 1 point on a share nine times in ten, but another choice of orbitals often changes a share by 10 to 60% of itself, and typically moves a centre by 0.1 eV, or by 0.3 for an early metal's d and 0.7 for a metal's p."}, "notes": ["Our DFT code projects the states on free atoms' orbitals, made orthogonal by Löwdin's method, and our own script averages over energy, so counts and shares are approximate.", "A shell's centre is the mean energy of the middle 80% of its filled states, over all its element's atoms, and its marks are the means around their 10% and 90% points. Its count includes its share of the bonds, so a formally empty shell has one too.", "Energies are from the valence-band top, and states are counted down to −17 eV. A shell may have gaps between its marks, so its centre is a mean and needn't be a level. Weight in a distant band can pull a mark far out, and the centre too.", "The shares of the highest filled and the lowest empty state are means over any states that are degenerate with them. Those within 0.3 eV can differ, since a flatter band nearby can outweigh that state.", "The empty d shell of Ca is projected on for the shares, and not for the counts.", "The d shell of Ca is wide enough to take in part of the neighbours' states, so its weight in the filled states can be too high.", "These states are calculated without spin–orbit coupling, which would split Sn 5p, and could mix or swap the make-up of the band edges.", "The remaining notes are on the crystal's structure and ground state.", "The ground state's two gaps alone don't show whether spin–orbit coupling has inverted the bands.", "With spin–orbit coupling a gap in r²SCAN is usually too narrow, unless the bands are inverted, so it needn't be nearer the real one than the gap without."], "caution": "Some of these results are doubtful; see the notes after them.", "values": {"filled_shells": {"Sn 5s": {"electrons_per_atom": 1.7, "centre_eV": -7.5, "lower_mark_eV": -8.3, "upper_mark_eV": -4.7}, "Sn 5p": {"electrons_per_atom": 4.5, "centre_eV": -2.04, "lower_mark_eV": -3.9, "upper_mark_eV": -0.8}}, "shares_within_0.3_eV_of_the_valence_band_top_percent": {"Sn 5p": 74, "Ca 3d": 21, "the rest": 5}, "shares_within_0.3_eV_of_the_conduction_band_bottom_percent": {"Ca 3d": 45, "Sn 5p": 7, "Sn 5s": 2, "the rest": 46}, "shares_of_the_highest_filled_state_percent": {"Sn 5p": 84, "Ca 3d": 13, "the rest": 3}, "shares_of_the_lowest_empty_state_percent": {"Ca 3d": 51, "Sn 5p": 2, "Sn 5s": 2, "the rest": 45}}, "structure": {"cell": {"a": 7.737, "b": 4.695, "c": 13.335, "beta": 90.11}, "sites": [["Ca", "2e", 0.0104, 0.25, 0.2966], ["Ca", "2e", 0.5219, 0.25, 0.3769], ["Ca", "2e", 0.655, 0.25, 0.0856], ["Mg", "2e", 0.0102, 0.25, 0.9072], ["Mg", "2e", 0.1485, 0.25, 0.5405], ["Mg", "2e", 0.6479, 0.25, 0.7919], ["Sn", "2e", 0.2336, 0.25, 0.0886], ["Sn", "2e", 0.2743, 0.25, 0.7498], ["Sn", "2e", 0.7659, 0.25, 0.5791]], "relaxed_in": "r²SCAN", "starting_structure": "a calculated one from the Alexandria database"}, "ground_state": {"method": "r²SCAN", "program": "our DFT code", "energy_above_hull_meV_per_atom": 0, "magnetic_order": "none"}, "notes_on_the_results": {"notes": ["The rest of the states lies in shells that aren't named, such as most elements' outer s, or in no orbital, as between the atoms. At the conduction-band bottom it is so large that the named shells are a poor description. Most metals' empty p shells aren't projected on, so their neighbours' counts and shares take in part of that weight.", "The remaining notes are on the crystal's structure and ground state.", "In r²SCAN, a gap as narrow as this crystal's is often half the real one, or less."]}, "run_times": {"this_property": ["Our DFT code, r²SCAN single point with density of states, 2 runs (18 atoms, 72 k-points, 420-point k-mesh for the density of states): 52 s each on 16 vCPUs (AMD EPYC).", "Of these, the runs added for the analysis of the shells (methods run: r²SCAN) used 14 vCPU-minutes.", "Of these, the runs added for the analysis of the band edges (methods run: r²SCAN) used 14 vCPU-minutes.", "A calculation may also rest on runs that weren't added for it."]}}